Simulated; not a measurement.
{"material": "IrO₂ on InGaP₂(001)", "family": "semiconductors under one contact", "design": {"semiconductor": "InGaP2", "face": "(001)", "contact": "IrO2"}, "name": "IrO₂ on InGaP₂(001)", "semiconductor": "InGaP2", "semiconductor_face": "(001)", "contact": "IrO2", "contact_structure": "rutile type", "contact_space_group": "P4_2/mnm", "spin": "none, so any magnetic order is left out", "terminating_element": null, "segregated_element": null, "method": "Periodic cells of alternating semiconductor and contact, each with two interfaces and its own orientation of the contact, which takes the strain. The learned potential PET-MAD chose each cell's endings and arrangement. Our DFT code then relaxed all but the semiconductor's middle in r²SCAN (PAW, 480 eV). A barrier joins r²SCAN's Fermi level to the bulk's HSE06 band edges through the electrostatic potential in that middle, with spin–orbit coupling in the valence edge. It and the interface energy are means of the cell's two interfaces. The interface energy is against the bulk semiconductor and the strained contact, whose strain energy is the learned potential's, at the chemical potentials given, which are in the middle of any range that is left free, and against the pure element for any added atoms. That with no reservoir has each cell at the potentials that favour it least, of those that the two crystals allow with the difference between the two mixed elements held as given. A relaxation has settled once its forces are under 0.12 eV/Å and the next step promises under 0.03 eV, or once they are under 0.35 eV/Å and two steps have gained under 0.03 eV.", "check_against_measurements": {"summary": "The calculated electron barriers were compared with 84 published values, for cleanly laid metals and a few silicides on 16 semiconductors, and their difference between two semiconductors under one contact was 0.42 eV off (root mean square), or 0.38 eV without two partly finished cases. Diamond, SiC, GaN and ZnO were then set aside, as their barriers had been 0.6 to 1.2 eV off in separate checks of changing the contact, and on the other eleven it was 0.30 eV off, against 0.58 eV for predicting none, with barriers that were 0.16 eV too low on average, and nearly 0.4 eV on ZnS, ZnTe and CdTe. The difference between two contacts on one III–V crystal was worse than predicting none, and so was that between two nitrides or other such compounds on Si or Ge. On Ge, counting a later comparison, six of the seven contacts that were calculated under 0.35 eV measure 0.49 to 0.60. The ordered alloys, InAs, GaSb, AlSb, AlP, BP, BAs, BeTe, CdSe, the polar faces of CdS, compound contacts on any of these but Si and Ge, hole barriers, interface energies and the effect of changing the face are unchecked.", "properties": {"electron barrier": {"bar": "missed, with an error in a change of 0.42 eV, against a bar of 0.40 and 1.50 for predicting no change, once two partly finished cases are counted", "least_change_taken_as_resolved": "0.45 eV"}}, "failed": {"a barrier's change between two contacts on one III–V crystal": "an error in a change of 0.22 eV, against a bar of 0.40 and 0.17 for predicting no change", "a barrier's change between two nitrides or other such compounds on Si or Ge": "an error in a change of 0.36 eV, against a bar of 0.40 and 0.26 for predicting no change"}}, "notes": ["every interface is clean and at 0 K; the search lets the outer 3 to 4 Å of each crystal mix, which for a reactive metal can take up most or all of the contact, as that may be only 11 Å thick", "the search is short and can miss the lowest arrangement, and the barriers have no image lowering or band bending", "the k-mesh is shifted to leave out the zone's centre, so states at a band's very edge aren't sampled; a negative barrier means that the Fermi level lies in the band, and its size is rough", "VASP supplied the band edges' small steps from the k-mesh to the true extrema, and the spin–orbit shift", "the two mixed elements' chemical potentials differ as the energies of formation of InP and GaP do, or as nearly as the contact allows", "InGaP₂ is an ordered crystal, which stands for the alloy with equal parts"], "caution": "Some of these results are doubtful; see the notes after them.", "electron_barrier_eV": 0.96, "hole_barrier_eV": 0.78, "hse06_band_gap_eV": 1.73, "interface_energy_J_per_m2": -1.36, "interface_energy_with_no_reservoir_J_per_m2": -0.45, "values_are": "means over the cells", "cells_without_a_result": 0, "barrier_standard_error_eV": 0.4, "barrier_standard_error_is": "from these cells' scatter", "chemical_potentials_against_the_elements_eV": {"In": -0.35, "Ga": -0.64, "P": -0.35, "Ir": -1.42, "O": -0.71}, "cells": [{"contact_face": "(001)", "contact_strains_percent": [-0.3, -0.3], "area_angstrom2": 80.1, "formula": "Ga20In20Ir29O69P44", "electron_barrier_eV": 0.56, "hole_barrier_eV": 1.17, "interface_energy_J_per_m2": -1.5, "rough_electron_barriers_at_the_semiconductors_upper_and_lower_faces_from_the_field_in_its_middle_eV": [0.65, 0.47], "k_mesh": [4, 4, 1], "largest_force_eV_per_angstrom": 0.087, "relaxation_settled": true, "thickest_mixed_layer_angstrom": 3.9, "contact_atoms": 98, "contact_atoms_over_3.6_angstrom_from_the_semiconductors": 38, "structure_from_the_learned_potential": {"lattice_angstrom": [[4.002, 8.004, 0.0], [-8.004, 4.002, 0.0], [-3.315, 3.27, 36.043]], "species": ["Ir", "Ir", "Ir", "Ir", "O", "O", "O", "O", "O", "O", "O", "O", "P", "O", "O", "O", "Ir", "O", "Ir", "O", "O", "O", "Ir", "P", "P", "O", "O", "P", "O", "In", "O", "O", "O", "In", "In", "In", "In", "Ir", "P", "P", "P", "P", "P", "Ga", "Ga", "Ga", "Ga", "Ga", "P", "P", "P", "P", "P", "In", "In", "In", "In", "In", "P", "P", "P", "P", "P", "Ga", "Ga", "Ga", "Ga", "Ga", "P", "P", "P", "P", "P", "In", "In", "In", "In", "In", "P", "P", "P", "P", "P", "Ga", "Ga", "Ga", "Ga", "Ga", "P", "P", "P", "P", "P", "In", "In", "In", "In", "In", "P", "P", "P", "P", "P", "Ga", "P", "Ga", "Ga", "Ga", "O", "O", "Ga", "O", "P", "O", "O", "O", "Ir", "O", "O", "P", "P", "P", "O", "O", "Ir", "Ir", "O", "Ir", "O", "O", "O", "O", "O", "Ir", "O", "O", "O", "O", "O", "O", "O", "O", "Ir", "Ir", "Ir", "Ir", "O", "O", "O", "O", "Ir", "Ir", "Ir", "Ir", "O", "O", "O", "O", "O", "O", "O", "O", "Ir", "Ir", "Ir", "Ir", "O", "O", "O", "O", "O", "O", "O", "O", "Ir", "Ir", "Ir", "Ir", "O", "O", "O", "O"], "cartesian_positions_angstrom": [[-1.87, 9.984, -14.552], [2.135, 7.921, -14.507], [-3.939, 5.938, -14.425], [0.133, 3.912, -14.475], [-0.046, 0.554, -14.54], [-4.038, 2.548, -14.54], [-3.726, 9.384, -14.529], [-5.768, 5.352, -14.396], [-1.723, 3.245, -14.462], [-1.979, 6.551, -14.358], [2.019, 4.538, -14.38], [0.234, 7.15, -14.288], [-1.012, 7.264, -13.316], [-1.347, 8.725, -13.159], [-4.106, 7.127, -12.862], [-3.562, 4.79, -12.867], [-2.996, 2.947, -12.923], [-0.379, 4.958, -12.855], [-4.665, 8.982, -12.847], [0.388, 2.882, -12.753], [-2.212, 1.021, -12.784], [2.541, 6.858, -12.737], [-7.083, 4.907, -12.66], [-6.155, 2.94, -12.54], [2.925, 8.215, -11.958], [-1.076, 6.883, -11.83], [-3.144, 9.904, -11.739], [-0.215, 3.94, -11.66], [-4.81, 2.77, -11.687], [-3.0, 6.05, -11.304], [-1.738, 3.375, -11.301], [-5.372, 8.518, -10.947], [2.336, 8.076, -10.518], [-6.053, 5.992, -10.445], [-2.072, 9.335, -9.946], [1.63, 5.944, -9.762], [-1.929, 2.066, -9.534], [-4.07, 7.598, -9.461], [-2.84, 5.796, -8.71], [-4.172, 10.022, -8.384], [-0.12, 9.968, -8.388], [0.241, 2.086, -8.354], [-0.501, 6.019, -8.25], [-3.867, 4.058, -7.134], [-4.038, 8.11, -7.001], [0.053, 0.064, -7.054], [0.002, 4.024, -6.984], [-0.06, 8.013, -6.979], [-5.915, 4.026, -5.792], [1.996, 4.004, -5.705], [2.004, 8.004, -5.757], [-1.979, 3.968, -5.698], [-2.056, 8.016, -5.701], [-2.001, 10.005, -4.164], [-6.003, 6.003, -4.164], [2.001, 6.003, -4.164], [-2.001, 2.001, -4.164], [-2.001, 6.003, -4.164], [0.0, 10.005, -2.616], [-4.002, 6.003, -2.616], [-4.002, 10.005, -2.616], [0.0, 2.001, -2.616], [0.0, 6.003, -2.616], [-4.002, 4.002, -1.308], [-4.002, 8.004, -1.308], [0.0, 0.0, -1.308], [0.0, 4.002, -1.308], [0.0, 8.004, -1.308], [-6.003, 4.002, 0.0], [2.001, 4.002, 0.0], [2.001, 8.004, 0.0], [-2.001, 4.002, 0.0], [-2.001, 8.004, 0.0], [-2.001, 10.005, 1.549], [-6.003, 6.003, 1.549], [2.001, 6.003, 1.549], [-2.001, 2.001, 1.549], [-2.001, 6.003, 1.549], [0.0, 10.005, 3.098], [-4.002, 6.003, 3.098], [-4.002, 10.005, 3.098], [0.0, 2.001, 3.098], [0.0, 6.003, 3.098], [-4.002, 4.002, 4.406], [-4.002, 8.004, 4.406], [0.0, 0.0, 4.406], [0.0, 4.002, 4.406], [0.0, 8.004, 4.406], [-5.983, 3.89, 5.653], [1.981, 4.027, 5.765], [2.01, 7.914, 5.719], [-1.987, 4.071, 5.731], [-2.034, 8.076, 5.725], [-5.871, 5.895, 7.093], [-1.97, 1.989, 7.136], [-1.997, 6.111, 7.277], [-2.079, 10.03, 7.39], [2.055, 5.968, 7.443], [0.058, 1.351, 8.516], [-3.927, 2.123, 8.71], [-0.038, 6.401, 8.799], [-4.045, 6.156, 8.805], [-4.01, 10.043, 9.151], [-3.829, 4.113, 9.852], [3.095, 7.977, 9.99], [0.29, 8.355, 10.214], [0.696, 2.67, 10.252], [-4.407, 7.998, 10.372], [1.749, 4.085, 10.375], [-1.206, 2.831, 10.726], [-0.663, 5.871, 10.973], [-5.095, 3.669, 11.147], [-2.056, 4.101, 11.325], [-1.023, 7.639, 11.555], [-7.071, 5.762, 11.859], [1.077, 8.758, 11.902], [-0.987, 1.17, 11.987], [2.545, 5.84, 12.075], [-2.986, 10.612, 12.134], [1.107, 5.391, 12.411], [-5.622, 3.18, 12.459], [-4.106, 6.988, 12.616], [-0.807, 10.177, 13.363], [-2.962, 6.094, 13.402], [-0.137, 8.229, 13.41], [-2.185, 4.177, 13.466], [1.182, 4.163, 13.466], [-6.024, 6.301, 13.491], [-3.665, 8.268, 13.55], [-5.57, 4.338, 13.542], [0.548, 6.372, 13.594], [-1.443, 2.382, 13.575], [3.246, 8.054, 13.605], [-4.232, 10.208, 13.654], [-1.313, 7.825, 15.081], [0.922, 8.66, 15.104], [-3.019, 10.556, 15.198], [0.661, 1.827, 15.18], [-3.342, 3.857, 15.217], [-1.063, 4.636, 15.237], [2.634, 5.796, 15.226], [-5.032, 6.616, 15.227], [-1.187, 1.227, 15.164], [-3.161, 7.2, 15.21], [-5.165, 3.213, 15.229], [0.781, 5.209, 15.263], [-0.79, 10.056, 16.778], [3.161, 8.043, 16.752], [-2.768, 6.066, 16.8], [1.165, 4.043, 16.823], [-0.193, 8.204, 16.726], [-4.19, 10.193, 16.777], [-2.19, 4.21, 16.79], [-6.205, 6.198, 16.774], [-5.573, 4.34, 16.798], [-1.593, 2.353, 16.761], [-3.526, 8.344, 16.792], [0.431, 6.351, 16.811], [-3.034, 10.547, 18.353], [0.935, 8.583, 18.35], [-5.038, 6.579, 18.373], [-1.039, 4.592, 18.404], [-5.187, 3.185, 18.377], [-1.206, 1.187, 18.339], [-3.172, 7.193, 18.38], [0.808, 5.2, 18.416], [-3.339, 3.823, 18.393], [0.654, 1.811, 18.354], [-1.321, 7.807, 18.365], [2.674, 5.794, 18.367], [-0.853, 10.029, 19.953], [3.203, 8.006, 19.865], [-2.774, 6.065, 19.97], [1.172, 4.046, 20.003], [-0.193, 8.194, 19.976], [-4.18, 10.167, 19.931], [-2.188, 4.218, 19.988], [-6.196, 6.193, 19.957], [-5.624, 4.314, 19.95], [-1.588, 2.378, 19.943], [-3.552, 8.32, 19.972], [0.429, 6.352, 20.004]]}, "structure_relaxed_in_r2scan": {"lattice_angstrom": [[4.002, 8.004, 0.0], [-8.004, 4.002, 0.0], [-3.311, 3.281, 36.01]], "species": ["Ir", "Ir", "Ir", "Ir", "O", "O", "O", "O", "O", "O", "O", "O", "P", "O", "O", "O", "Ir", "O", "Ir", "O", "O", "O", "Ir", "P", "P", "O", "O", "P", "O", "In", "O", "O", "O", "In", "In", "In", "In", "Ir", "P", "P", "P", "P", "P", "Ga", "Ga", "Ga", "Ga", "Ga", "P", "P", "P", "P", "P", "In", "In", "In", "In", "In", "P", "P", "P", "P", "P", "Ga", "Ga", "Ga", "Ga", "Ga", "P", "P", "P", "P", "P", "In", "In", "In", "In", "In", "P", "P", "P", "P", "P", "Ga", "Ga", "Ga", "Ga", "Ga", "P", "P", "P", "P", "P", "In", "In", "In", "In", "In", "P", "P", "P", "P", "P", "Ga", "P", "Ga", "Ga", "Ga", "O", "O", "Ga", "O", "P", "O", "O", "O", "Ir", "O", "O", "P", "P", "P", "O", "O", "Ir", "Ir", "O", "Ir", "O", "O", "O", "O", "O", "Ir", "O", "O", "O", "O", "O", "O", "O", "O", "Ir", "Ir", "Ir", "Ir", "O", "O", "O", "O", "Ir", "Ir", "Ir", "Ir", "O", "O", "O", "O", "O", "O", "O", "O", "Ir", "Ir", "Ir", "Ir", "O", "O", "O", "O", "O", "O", "O", "O", "Ir", "Ir", "Ir", "Ir", "O", "O", "O", "O"], "cartesian_positions_angstrom": [[-1.884, 9.974, -14.527], [2.119, 7.921, -14.504], [-3.961, 5.939, -14.425], [0.12, 3.917, -14.492], [-0.061, 0.558, -14.52], [-4.041, 2.519, -14.528], [-3.74, 9.363, -14.524], [-5.795, 5.37, -14.382], [-1.742, 3.277, -14.468], [-1.98, 6.52, -14.365], [2.0, 4.522, -14.387], [0.223, 7.149, -14.294], [-1.023, 7.232, -13.316], [-1.37, 8.687, -13.154], [-4.11, 7.131, -12.857], [-3.613, 4.766, -12.877], [-3.0, 2.941, -12.924], [-0.358, 4.974, -12.872], [-4.675, 8.981, -12.841], [0.322, 2.86, -12.802], [-2.21, 1.03, -12.806], [2.527, 6.863, -12.735], [-7.114, 4.908, -12.613], [-6.19, 2.941, -12.524], [2.908, 8.222, -11.96], [-1.116, 6.862, -11.817], [-3.166, 9.881, -11.732], [-0.203, 3.927, -11.704], [-4.841, 2.734, -11.659], [-3.045, 5.991, -11.304], [-1.739, 3.418, -11.321], [-5.409, 8.509, -10.931], [2.293, 8.1, -10.53], [-6.114, 6.052, -10.408], [-1.928, 9.16, -10.116], [1.643, 5.958, -9.742], [-1.931, 2.093, -9.539], [-4.04, 7.591, -9.462], [-2.824, 5.787, -8.682], [-4.126, 10.032, -8.451], [-0.131, 9.979, -8.411], [0.218, 2.063, -8.311], [-0.513, 6.017, -8.243], [-3.847, 4.043, -7.123], [-4.026, 8.15, -7.02], [0.057, 0.004, -7.056], [0.006, 4.014, -6.976], [-0.046, 8.028, -6.987], [-5.906, 4.028, -5.785], [2.01, 4.003, -5.711], [2.011, 8.004, -5.743], [-1.97, 3.973, -5.677], [-2.051, 8.019, -5.704], [-2.001, 10.005, -4.164], [-6.003, 6.003, -4.164], [2.001, 6.003, -4.164], [-2.001, 2.001, -4.164], [-2.001, 6.003, -4.164], [0.0, 10.005, -2.616], [-4.002, 6.003, -2.616], [-4.002, 10.005, -2.616], [0.0, 2.001, -2.616], [0.0, 6.003, -2.616], [-4.002, 4.002, -1.308], [-4.002, 8.004, -1.308], [0.0, 0.0, -1.308], [0.0, 4.002, -1.308], [0.0, 8.004, -1.308], [-6.003, 4.002, 0.0], [2.001, 4.002, 0.0], [2.001, 8.004, 0.0], [-2.001, 4.002, 0.0], [-2.001, 8.004, 0.0], [-2.001, 10.005, 1.549], [-6.003, 6.003, 1.549], [2.001, 6.003, 1.549], [-2.001, 2.001, 1.549], [-2.001, 6.003, 1.549], [0.0, 10.005, 3.098], [-4.002, 6.003, 3.098], [-4.002, 10.005, 3.098], [0.0, 2.001, 3.098], [0.0, 6.003, 3.098], [-4.002, 4.002, 4.406], [-4.002, 8.004, 4.406], [0.0, 0.0, 4.406], [0.0, 4.002, 4.406], [0.0, 8.004, 4.406], [-5.982, 3.887, 5.653], [1.982, 4.014, 5.76], [2.006, 7.899, 5.726], [-1.986, 4.051, 5.721], [-2.028, 8.066, 5.72], [-5.869, 5.887, 7.108], [-1.96, 1.978, 7.151], [-1.966, 6.087, 7.269], [-2.063, 10.019, 7.388], [2.065, 5.933, 7.471], [0.062, 1.331, 8.538], [-3.921, 2.11, 8.718], [-0.024, 6.406, 8.811], [-4.01, 6.135, 8.776], [-3.978, 10.046, 9.148], [-3.82, 4.105, 9.845], [3.1, 7.974, 10.032], [0.277, 8.359, 10.254], [0.728, 2.678, 10.241], [-4.371, 7.966, 10.309], [1.804, 4.076, 10.214], [-1.181, 2.838, 10.729], [-0.649, 5.859, 10.987], [-5.09, 3.698, 11.158], [-2.057, 4.087, 11.324], [-1.038, 7.628, 11.56], [-7.056, 5.808, 11.858], [1.064, 8.802, 11.917], [-0.984, 1.2, 11.994], [2.541, 5.831, 12.084], [-2.984, 10.636, 12.145], [1.108, 5.424, 12.456], [-5.623, 3.21, 12.464], [-4.087, 7.047, 12.625], [-0.815, 10.204, 13.376], [-2.951, 6.14, 13.395], [-0.15, 8.257, 13.419], [-2.182, 4.203, 13.477], [1.173, 4.186, 13.485], [-5.993, 6.338, 13.481], [-3.637, 8.314, 13.559], [-5.591, 4.36, 13.554], [0.559, 6.404, 13.615], [-1.47, 2.405, 13.598], [3.214, 8.071, 13.613], [-4.232, 10.237, 13.662], [-1.321, 7.837, 15.083], [0.903, 8.697, 15.104], [-3.026, 10.576, 15.204], [0.648, 1.845, 15.174], [-3.37, 3.94, 15.211], [-1.083, 4.693, 15.228], [2.64, 5.808, 15.231], [-5.036, 6.642, 15.223], [-1.195, 1.247, 15.163], [-3.167, 7.224, 15.213], [-5.17, 3.237, 15.224], [0.777, 5.229, 15.274], [-0.794, 10.078, 16.765], [3.153, 8.066, 16.741], [-2.79, 6.089, 16.796], [1.139, 4.056, 16.817], [-0.204, 8.225, 16.713], [-4.194, 10.212, 16.766], [-2.2, 4.234, 16.786], [-6.213, 6.215, 16.757], [-5.587, 4.356, 16.789], [-1.599, 2.379, 16.747], [-3.53, 8.365, 16.79], [0.428, 6.374, 16.813], [-3.045, 10.575, 18.338], [0.922, 8.606, 18.333], [-5.053, 6.598, 18.357], [-1.055, 4.603, 18.393], [-5.196, 3.198, 18.363], [-1.215, 1.207, 18.324], [-3.186, 7.211, 18.367], [0.795, 5.214, 18.406], [-3.343, 3.83, 18.377], [0.649, 1.82, 18.34], [-1.33, 7.818, 18.348], [2.67, 5.802, 18.347], [-0.858, 10.04, 19.933], [3.181, 8.016, 19.831], [-2.792, 6.074, 19.942], [1.149, 4.056, 19.986], [-0.201, 8.206, 19.954], [-4.19, 10.178, 19.902], [-2.2, 4.23, 19.98], [-6.205, 6.206, 19.938], [-5.614, 4.33, 19.928], [-1.59, 2.392, 19.933], [-3.549, 8.343, 19.947], [0.421, 6.366, 19.978]]}}, {"contact_face": "(110)", "contact_strains_percent": [0.1, -0.3], "area_angstrom2": 80.1, "formula": "Ga24In20Ir32O76P43", "electron_barrier_eV": 1.35, "hole_barrier_eV": 0.38, "interface_energy_J_per_m2": -1.22, "rough_electron_barriers_at_the_semiconductors_upper_and_lower_faces_from_the_field_in_its_middle_eV": [1.57, 1.13], "k_mesh": [4, 4, 1], "largest_force_eV_per_angstrom": 0.048, "relaxation_settled": true, "thickest_mixed_layer_angstrom": 2.0, "contact_atoms": 108, "contact_atoms_over_3.6_angstrom_from_the_semiconductors": 61, "structure_from_the_learned_potential": {"lattice_angstrom": [[4.002, 8.004, 0.0], [-8.004, 4.002, 0.0], [-1.181, 2.547, 38.644]], "species": ["O", "O", "O", "O", "O", "O", "Ir", "O", "Ir", "Ir", "Ir", "Ir", "O", "Ir", "Ir", "O", "Ir", "O", "O", "O", "O", "O", "O", "O", "O", "O", "O", "O", "Ga", "Ga", "Ga", "Ga", "P", "P", "O", "P", "P", "P", "O", "In", "In", "In", "In", "In", "P", "P", "P", "P", "P", "Ga", "Ga", "Ga", "Ga", "Ga", "P", "P", "P", "P", "P", "In", "In", "In", "In", "In", "P", "P", "P", "P", "P", "Ga", "Ga", "Ga", "Ga", "Ga", "P", "P", "P", "P", "P", "In", "In", "In", "In", "In", "P", "P", "P", "P", "P", "Ga", "Ga", "Ga", "Ga", "Ga", "P", "P", "P", "P", "P", "In", "In", "In", "In", "In", "P", "P", "P", "P", "P", "Ga", "O", "O", "Ga", "Ga", "P", "Ga", "Ga", "P", "O", "P", "O", "O", "O", "O", "O", "O", "O", "O", "O", "Ir", "Ir", "Ir", "O", "O", "O", "Ir", "Ir", "Ir", "Ir", "Ir", "O", "O", "O", "O", "O", "O", "O", "O", "O", "O", "O", "O", "O", "O", "O", "Ir", "Ir", "Ir", "Ir", "Ir", "Ir", "Ir", "Ir", "O", "O", "O", "O", "O", "O", "O", "O", "O", "O", "O", "O", "O", "O", "O", "O", "Ir", "Ir", "Ir", "Ir", "Ir", "Ir", "Ir", "Ir", "O", "O", "O", "O", "O", "O", "O", "O"], "cartesian_positions_angstrom": [[-5.538, 5.54, -16.608], [-0.543, 0.549, -16.58], [-2.565, 6.568, -16.59], [0.424, 7.53, -16.563], [-2.663, 1.878, -15.419], [-1.695, 8.906, -15.406], [-4.058, 6.066, -15.384], [0.346, 2.879, -15.317], [1.945, 8.046, -15.369], [-7.02, 5.043, -15.372], [-4.537, 2.507, -15.41], [-3.576, 9.599, -15.39], [-4.689, 7.917, -15.298], [-1.093, 7.059, -15.337], [-1.548, 3.53, -15.332], [-2.415, 11.201, -15.399], [1.43, 4.538, -15.268], [2.542, 6.205, -15.328], [-3.429, 4.19, -15.32], [-0.471, 5.199, -15.249], [-0.498, 0.509, -14.132], [0.396, 7.613, -14.107], [-5.442, 5.419, -14.08], [-2.698, 6.73, -14.037], [-4.471, 2.342, -13.418], [-3.632, 9.789, -13.391], [-1.57, 3.373, -13.324], [1.4, 4.388, -13.169], [-4.585, 4.2, -12.87], [-3.381, 8.014, -12.773], [-4.11, 11.486, -12.647], [0.094, 8.707, -12.634], [-2.364, 4.059, -12.2], [-5.661, 8.016, -11.984], [-1.46, 5.087, -11.504], [1.964, 7.924, -11.412], [-6.28, 4.042, -11.331], [-1.715, 8.19, -11.232], [-2.795, 3.031, -11.113], [-6.122, 6.19, -10.104], [1.976, 5.816, -10.051], [-1.904, 6.172, -9.768], [-1.983, 10.152, -9.742], [-1.964, 1.735, -9.702], [-4.074, 6.023, -8.477], [-4.077, 10.0, -8.357], [0.071, 2.063, -8.302], [0.098, 5.968, -8.296], [-3.993, 1.992, -8.223], [-3.994, 4.047, -7.048], [-4.016, 7.998, -7.076], [0.009, -0.01, -7.041], [-0.0, 4.02, -6.973], [0.005, 7.986, -6.973], [-5.994, 4.006, -5.73], [2.021, 3.993, -5.707], [2.023, 8.009, -5.706], [-2.013, 4.02, -5.709], [-2.028, 7.986, -5.724], [-2.001, 10.005, -4.164], [-6.003, 6.003, -4.164], [2.001, 6.003, -4.164], [-2.001, 2.001, -4.164], [-2.001, 6.003, -4.164], [0.0, 10.005, -2.616], [-4.002, 6.003, -2.616], [-4.002, 10.005, -2.616], [0.0, 2.001, -2.616], [0.0, 6.003, -2.616], [-4.002, 4.002, -1.308], [-4.002, 8.004, -1.308], [0.0, 0.0, -1.308], [0.0, 4.002, -1.308], [0.0, 8.004, -1.308], [-6.003, 4.002, 0.0], [2.001, 4.002, 0.0], [2.001, 8.004, 0.0], [-2.001, 4.002, 0.0], [-2.001, 8.004, 0.0], [-2.001, 10.005, 1.549], [-6.003, 6.003, 1.549], [2.001, 6.003, 1.549], [-2.001, 2.001, 1.549], [-2.001, 6.003, 1.549], [0.0, 10.005, 3.098], [-4.002, 6.003, 3.098], [-4.002, 10.005, 3.098], [0.0, 2.001, 3.098], [0.0, 6.003, 3.098], [-4.002, 4.002, 4.406], [-4.002, 8.004, 4.406], [0.0, 0.0, 4.406], [0.0, 4.002, 4.406], [0.0, 8.004, 4.406], [-6.017, 3.961, 5.738], [2.005, 3.947, 5.639], [2.018, 8.059, 5.69], [-2.001, 4.008, 5.748], [-2.012, 8.039, 5.72], [2.106, 5.99, 7.092], [-6.128, 5.997, 7.258], [-2.018, 6.061, 7.294], [-1.848, 2.002, 7.335], [-2.173, 9.982, 7.379], [0.168, 5.632, 8.623], [-4.008, 2.151, 8.7], [-4.116, 6.389, 8.741], [0.055, 1.647, 8.969], [-4.206, 9.87, 8.985], [-4.01, 4.305, 9.643], [0.62, 6.725, 9.686], [0.095, 9.25, 9.984], [0.241, 3.699, 10.019], [-4.7, 8.019, 10.677], [-1.92, 4.242, 10.825], [-0.398, 7.723, 10.834], [-3.936, 11.08, 11.004], [-5.642, 3.787, 11.292], [1.539, 3.955, 11.38], [-2.133, 6.315, 11.699], [-3.695, 6.524, 11.744], [-3.844, 9.304, 11.773], [-2.038, 3.074, 11.858], [-1.0, 10.5, 11.892], [-5.825, 4.982, 12.379], [3.269, 8.076, 12.419], [0.274, 7.235, 12.501], [0.095, 2.494, 13.657], [-1.896, 8.501, 13.728], [-1.247, 6.639, 13.686], [-4.347, 5.659, 13.694], [1.238, 4.134, 13.653], [-4.929, 7.512, 13.711], [-2.899, 1.497, 13.784], [-0.648, 4.781, 13.683], [-3.786, 9.147, 13.764], [1.752, 7.665, 13.762], [-7.306, 4.638, 13.774], [-1.796, 3.14, 13.803], [-0.794, 10.175, 13.833], [2.344, 5.801, 13.73], [-3.676, 3.807, 13.854], [-2.687, 10.79, 13.878], [-2.802, 6.158, 14.873], [-5.761, 5.127, 14.978], [3.224, 8.176, 15.002], [0.28, 7.193, 15.026], [-3.746, 9.106, 15.72], [1.227, 4.148, 15.633], [-0.73, 10.072, 15.766], [-1.742, 3.111, 15.739], [-1.633, 7.769, 16.922], [-4.635, 6.776, 16.904], [1.377, 8.778, 16.993], [0.377, 1.776, 16.938], [-2.75, 6.127, 16.888], [-5.739, 5.126, 16.927], [0.261, 7.131, 16.955], [3.258, 8.13, 16.953], [-2.25, 9.618, 16.946], [-5.255, 8.627, 16.901], [-3.242, 2.621, 16.96], [-0.243, 3.631, 16.912], [-2.862, 11.475, 16.935], [2.139, 6.477, 16.941], [-3.858, 4.47, 16.91], [-0.865, 5.482, 16.884], [-3.764, 9.123, 18.145], [1.254, 4.134, 18.124], [-0.749, 10.131, 18.172], [-1.736, 3.137, 18.158], [-2.728, 6.111, 18.869], [-5.74, 5.116, 18.882], [0.251, 7.112, 18.92], [3.253, 8.105, 18.904], [-0.623, 4.763, 20.118], [-3.624, 3.76, 20.125], [2.369, 5.762, 20.113], [-2.629, 10.766, 20.107], [-1.737, 3.114, 20.111], [-0.747, 10.113, 20.125], [1.262, 4.113, 20.085], [-3.748, 9.117, 20.101], [-1.242, 6.616, 20.136], [-4.233, 5.618, 20.1], [1.751, 7.614, 20.138], [-7.243, 4.614, 20.099], [-1.866, 8.465, 20.111], [-4.857, 7.466, 20.085], [1.138, 9.467, 20.129], [0.143, 2.461, 20.088], [-2.742, 6.127, 21.348], [-5.743, 5.134, 21.292], [0.244, 7.133, 21.397], [3.268, 8.098, 21.312]]}, "structure_relaxed_in_r2scan": {"lattice_angstrom": [[4.002, 8.004, 0.0], [-8.004, 4.002, 0.0], [-1.161, 2.564, 38.667]], "species": ["O", "O", "O", "O", "O", "O", "Ir", "O", "Ir", "Ir", "Ir", "Ir", "O", "Ir", "Ir", "O", "Ir", "O", "O", "O", "O", "O", "O", "O", "O", "O", "O", "O", "Ga", "Ga", "Ga", "Ga", "P", "P", "O", "P", "P", "P", "O", "In", "In", "In", "In", "In", "P", "P", "P", "P", "P", "Ga", "Ga", "Ga", "Ga", "Ga", "P", "P", "P", "P", "P", "In", "In", "In", "In", "In", "P", "P", "P", "P", "P", "Ga", "Ga", "Ga", "Ga", "Ga", "P", "P", "P", "P", "P", "In", "In", "In", "In", "In", "P", "P", "P", "P", "P", "Ga", "Ga", "Ga", "Ga", "Ga", "P", "P", "P", "P", "P", "In", "In", "In", "In", "In", "P", "P", "P", "P", "P", "Ga", "O", "O", "Ga", "Ga", "P", "Ga", "Ga", "P", "O", "P", "O", "O", "O", "O", "O", "O", "O", "O", "O", "Ir", "Ir", "Ir", "O", "O", "O", "Ir", "Ir", "Ir", "Ir", "Ir", "O", "O", "O", "O", "O", "O", "O", "O", "O", "O", "O", "O", "O", "O", "O", "Ir", "Ir", "Ir", "Ir", "Ir", "Ir", "Ir", "Ir", "O", "O", "O", "O", "O", "O", "O", "O", "O", "O", "O", "O", "O", "O", "O", "O", "Ir", "Ir", "Ir", "Ir", "Ir", "Ir", "Ir", "Ir", "O", "O", "O", "O", "O", "O", "O", "O"], "cartesian_positions_angstrom": [[-5.549, 5.529, -16.595], [-0.558, 0.539, -16.57], [-2.572, 6.568, -16.572], [0.423, 7.52, -16.549], [-2.665, 1.88, -15.4], [-1.7, 8.903, -15.398], [-4.067, 6.059, -15.375], [0.334, 2.873, -15.304], [1.934, 8.04, -15.358], [-7.033, 5.029, -15.373], [-4.55, 2.51, -15.393], [-3.587, 9.582, -15.38], [-4.704, 7.905, -15.293], [-1.1, 7.06, -15.335], [-1.556, 3.528, -15.316], [-2.428, 11.193, -15.397], [1.419, 4.533, -15.252], [2.525, 6.194, -15.314], [-3.431, 4.193, -15.319], [-0.477, 5.199, -15.234], [-0.507, 0.509, -14.135], [0.388, 7.594, -14.108], [-5.462, 5.407, -14.087], [-2.704, 6.732, -14.044], [-4.474, 2.332, -13.395], [-3.643, 9.78, -13.379], [-1.559, 3.359, -13.308], [1.376, 4.391, -13.177], [-4.604, 4.174, -12.862], [-3.424, 8.008, -12.753], [-4.125, 11.471, -12.646], [0.08, 8.69, -12.623], [-2.362, 4.076, -12.205], [-5.691, 8.034, -11.967], [-1.471, 5.145, -11.562], [1.962, 7.959, -11.412], [-6.3, 4.028, -11.326], [-1.731, 8.186, -11.234], [-2.77, 3.089, -11.081], [-6.118, 6.194, -10.134], [1.988, 5.84, -10.067], [-1.891, 6.167, -9.774], [-1.979, 10.142, -9.734], [-1.958, 1.76, -9.691], [-4.067, 6.019, -8.494], [-4.075, 9.995, -8.359], [0.088, 2.066, -8.321], [0.107, 5.952, -8.312], [-3.986, 1.986, -8.223], [-3.998, 4.046, -7.048], [-4.015, 7.984, -7.077], [0.009, -0.005, -7.049], [0.005, 4.011, -6.972], [0.008, 7.974, -6.98], [-5.999, 4.005, -5.735], [2.021, 3.993, -5.71], [2.022, 8.011, -5.713], [-2.011, 4.02, -5.716], [-2.024, 7.984, -5.732], [-2.001, 10.005, -4.164], [-6.003, 6.003, -4.164], [2.001, 6.003, -4.164], [-2.001, 2.001, -4.164], [-2.001, 6.003, -4.164], [0.0, 10.005, -2.616], [-4.002, 6.003, -2.616], [-4.002, 10.005, -2.616], [0.0, 2.001, -2.616], [0.0, 6.003, -2.616], [-4.002, 4.002, -1.308], [-4.002, 8.004, -1.308], [0.0, 0.0, -1.308], [0.0, 4.002, -1.308], [0.0, 8.004, -1.308], [-6.003, 4.002, 0.0], [2.001, 4.002, 0.0], [2.001, 8.004, 0.0], [-2.001, 4.002, 0.0], [-2.001, 8.004, 0.0], [-2.001, 10.005, 1.549], [-6.003, 6.003, 1.549], [2.001, 6.003, 1.549], [-2.001, 2.001, 1.549], [-2.001, 6.003, 1.549], [0.0, 10.005, 3.098], [-4.002, 6.003, 3.098], [-4.002, 10.005, 3.098], [0.0, 2.001, 3.098], [0.0, 6.003, 3.098], [-4.002, 4.002, 4.406], [-4.002, 8.004, 4.406], [0.0, 0.0, 4.406], [0.0, 4.002, 4.406], [0.0, 8.004, 4.406], [-6.041, 3.918, 5.724], [1.997, 3.922, 5.638], [2.014, 8.039, 5.709], [-1.99, 3.944, 5.74], [-2.004, 8.014, 5.71], [2.11, 5.955, 7.09], [-6.163, 5.938, 7.227], [-2.028, 5.995, 7.23], [-1.87, 1.961, 7.389], [-2.165, 9.941, 7.366], [0.156, 5.628, 8.608], [-4.045, 2.156, 8.741], [-4.124, 6.346, 8.584], [0.05, 1.664, 9.045], [-4.209, 9.942, 9.011], [-4.031, 4.332, 9.617], [0.629, 6.754, 9.638], [-0.01, 9.255, 10.032], [0.236, 3.756, 10.038], [-4.723, 8.273, 10.675], [-1.968, 4.316, 10.858], [-0.421, 7.672, 10.819], [-3.888, 11.258, 11.004], [-5.587, 3.897, 11.37], [1.524, 4.064, 11.412], [-2.272, 6.41, 11.663], [-3.739, 6.812, 11.38], [-3.859, 9.5, 11.835], [-2.053, 3.13, 11.887], [-0.917, 10.62, 11.954], [-5.71, 5.064, 12.494], [3.257, 8.158, 12.489], [0.214, 7.256, 12.541], [0.116, 2.526, 13.657], [-1.912, 8.575, 13.765], [-1.329, 6.672, 13.717], [-4.194, 5.699, 13.883], [1.261, 4.166, 13.665], [-4.85, 7.547, 13.731], [-2.903, 1.521, 13.821], [-0.648, 4.804, 13.67], [-3.78, 9.227, 13.8], [1.724, 7.687, 13.785], [-7.284, 4.692, 13.795], [-1.769, 3.158, 13.818], [-0.777, 10.214, 13.892], [2.338, 5.842, 13.78], [-3.622, 3.836, 13.981], [-2.663, 10.857, 13.937], [-2.746, 6.203, 15.05], [-5.773, 5.21, 15.002], [3.227, 8.2, 15.0], [0.241, 7.181, 15.028], [-3.725, 9.113, 15.773], [1.248, 4.15, 15.674], [-0.716, 10.074, 15.827], [-1.714, 3.12, 15.779], [-1.611, 7.784, 17.028], [-4.616, 6.788, 16.978], [1.391, 8.782, 17.004], [0.387, 1.788, 16.965], [-2.724, 6.142, 17.004], [-5.728, 5.142, 16.964], [0.27, 7.14, 16.979], [3.269, 8.141, 16.962], [-2.24, 9.634, 17.001], [-5.241, 8.64, 16.943], [-3.224, 2.63, 17.001], [-0.227, 3.642, 16.951], [-2.85, 11.493, 16.955], [2.149, 6.492, 16.94], [-3.844, 4.488, 16.973], [-0.844, 5.494, 16.966], [-3.757, 9.134, 18.188], [1.268, 4.144, 18.155], [-0.731, 10.144, 18.21], [-1.717, 3.148, 18.193], [-2.715, 6.118, 18.951], [-5.724, 5.122, 18.915], [0.268, 7.116, 18.952], [3.263, 8.107, 18.916], [-0.607, 4.77, 20.162], [-3.612, 3.768, 20.163], [2.384, 5.765, 20.145], [-2.612, 10.769, 20.137], [-1.727, 3.122, 20.147], [-0.731, 10.122, 20.162], [1.273, 4.119, 20.122], [-3.735, 9.124, 20.145], [-1.225, 6.625, 20.177], [-4.226, 5.625, 20.14], [1.766, 7.618, 20.153], [-7.235, 4.618, 20.115], [-1.85, 8.476, 20.157], [-4.846, 7.477, 20.12], [1.155, 9.476, 20.154], [0.151, 2.472, 20.11], [-2.731, 6.138, 21.378], [-5.741, 5.148, 21.311], [0.263, 7.136, 21.419], [3.281, 8.092, 21.323]]}}], "notes_on_the_results": {"notes": ["in cell 1 the two interfaces together are rich in the semiconductor's anions, as the search could choose among a face's endings and add atoms; a real contact with fewer to draw on could have another barrier", "at hole barriers under 0.21 eV the Fermi level is inside r²SCAN's own valence band, whose holes may hold the barrier up", "in all of its cells the two crystals have mixed, so the interface isn't abrupt: the barrier there is that of the mixed layer found, and not of the contact's own crystal and face, and the interface energy includes the heat of that reaction, as far as this thin cell and short search let it go", "the search could add or remove atoms at the chemical potentials given, as if from a reservoir, and the interface energy includes what that gained; had the two crystals been their only source, with pure elements left over or the alloy's proportions shifted, the same cells would give −0.45 J/m², or less if those elements reacted in turn", "along (001) this ordered alloy is a stack of pure planes, and the search tried only three of each face's four endings, so which parent compound's layer meets the contact, and a surplus of up to a plane, may come from that limit or from only a slight preference"]}, "run_times": ["structure search with the learned potential PET-MAD, 3 runs (182 to 207 atoms): 645 to 1,167 s each on 16 vCPUs (AMD EPYC, Intel Xeon).", "r²SCAN relaxation in our DFT code, 2 runs (182 to 195 atoms): 409 to 525 s each on 16 vCPUs (Intel Xeon).", "r²SCAN single point in our DFT code (182 atoms): 2,362 s on 16 vCPUs (Intel Xeon).", "r²SCAN single point in our DFT code (195 atoms): 244 s on 16 vCPUs (AMD EPYC)."]}